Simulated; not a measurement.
{"fragment": "AlH(CH3)2", "formula": "AlC2H7", "covered_by": "dmbd*, 3 in the cell, or 1.9 a nm²", "abbreviations": {"dmbd": "2,3-dimethylbutadiene, C6H10"}, "face": "RuAl(100)", "about": "Part of a network of reactions for the thermal atomic layer deposition of RuAl on itself. The slab was cut from the crystal at rev-vdW-DF2's lattice (a = 2.993 Å), and is 8.8 Å thick, with its lowest 57% of atoms held and Al outermost. In rev-vdW-DF2 it had the lowest surface energy of 8 endings of 5 low-index faces that aren't polar, each in its smallest cell, at chemical potentials midway between those of the film's equilibria with its two neighbouring solids. In rev-vdW-DF2's tests of this slab with Cl, CO and an adatom, a finer k-mesh than the energies' moved an energy of adsorption by up to 0.02 eV (0.9%), a wider cell (where the site was the same) by 0.02 eV (0.9%), and more held layers by 0.02 eV (1.2%), where the percentages are of those energies' mean size.", "method": "Plane-wave PAW DFT in our DFT code. rev-vdW-DF2 made the structures and vibrations, from starts that learned potentials proposed, and r²SCAN+rVV10, optB88-vdW and RPBE are single points on those structures. optB88-vdW is close kin to rev-vdW-DF2, so their agreement shows little. RPBE has no dispersion, so it binds large fragments too weakly, to the slab and to each other. A star marks what is adsorbed. Energies are electronic, with no zero-point energy unless they say so. PET-MAD ran with D3 dispersion. The slab is Al72Ru54, with its lowest 72 atoms held, in a cell of 1.61 nm² by 27.5 Å, with a dipole correction. Its k-mesh is 2×2 shifted for structures and 3×3 for energies, which are extrapolated from a Gaussian smearing of 0.2 eV. Each energy had a search for lower electronic states. rev-vdW-DF2's also tested for a magnet, and the other methods have spin only where it found one. In a bond or a structure the slab's atoms are marked (s) and the layer's (l), and z is from the slab's highest atom under the layer alone. Atoms count as bonded within 1.22 times the sum of their covalent radii plus 0.1 Å, and hollows of different stacking aren't told apart. Wavenumbers are with the slab held still, so by the reduced mass the stretch of a bond to one of its atoms is too low, by up to about half where that atom is much the lighter. The layer is held still too, so the stretch of a heavy atom's bond to one of its light atoms can be several times too low. The layer's copies are spectators, and whatever the equation names is added to them. Every structure has that same count, which stay whole on the slab but are arranged anew, and its energy is taken against the layer alone, as its own search arranged it, which needn't be the lowest way. What is added can squeeze the spectators into the rest of a small cell, which can cost more than on a wide face at this coverage. Only a metal atom that is added, bare or in a complex, may bond to spectators, and not if one of its ligands is their like. Any other bond to one counts as another species, and so as another step. Whether such a layer would form, or last at a process's temperature, isn't tested here.", "the_layer_alone_in_rev-vdW-DF2": {"copies_by_their_bonds": {"C to 1 Al (×3)": 2, "C to 1 Al (×2)": 1}}, "known_errors": ["Against 9 binding energies of H, O and small molecules on Ru, Rh and Ir, derived from measurements, the mean absolute error was 0.33 eV (29% of the mean size) in rev-vdW-DF2, 0.49 (43%) in r²SCAN+rVV10, 0.33 (29%) in optB88-vdW and 0.29 (25%) in RPBE. In rev-vdW-DF2, all of them were too strong. RPBE's error is mostly that of NH₃ and two alkanes, which it binds too weakly or not at all. In rev-vdW-DF2, 7 differences between them of over 0.2 eV (0.61 on average) were 25% off, and 100% had the right sign. So rev-vdW-DF2 missed our pass mark (0.2 eV and 25%, with differences under 50% off and 85% right in sign). Trends between faces are barely tested. No measured case had a halogen, a precursor or a large ligand, or was on Mo or a compound.", "In all 26 whole reactions that were checked against tabulated enthalpies (of metal halides, carbonyls and RuO₄), all four methods put the way from the gaseous precursor to the film too far uphill, by a mean 1.6 to 1.9 eV a molecule (47% to 57% of the mean size). Their spread doesn't show this error, and how it's shared among the steps is unknown.", "That check is of clean faces. Among spectators only two values were checked, water's binding among O on Ru and CO's barrier to burning among O on Rh (with 0.44 of a layer, against the measured 0.5), and the mean absolute error was 0.18 eV (20% of the mean size) in rev-vdW-DF2, 0.33 (37%) in r²SCAN+rVV10, 0.18 (21%) in optB88-vdW and 0.27 (30%) in RPBE. These are too few for a pass.", "A lower arrangement may exist. A fragment that is no step's reactant has seldom had such a start.", "Of 161 random states and tops on covered faces, a search twice as long from another seed found one lower by over 0.1 eV for 29 (18%), by 1.12 eV at most, and only a higher one for 25. It found one for 1 of the 2 that had none.", "In 14 random cases with no spin in the narrower cells, VASP's r²SCAN+rVV10 gave the saddles' heights over their two ends within 0.008 eV of this program's on average (1.0% of their mean size), and 0.04 eV at worst."], "search": "The learned potential PET-MAD relaxed 56 starts, and then 32 changes to the lowest. The starts brought the free molecule down onto the layer or into a hole in it, or took its poses from the clean face, so a lower form may lie behind a barrier. Another learned potential relaxed the lowest again. DFT relaxed 5 of the proposed structures.", "reaction": "AlH(CH3)2(g) → AlH(CH3)2*", "its_energy_eV": {"covered": {"rev-vdW-DF2": -1.77, "r²SCAN+rVV10": -2.02, "optB88-vdW": -1.8, "RPBE": -0.7, "range": "1.32 eV, 84% of their mean size (0.25 eV without RPBE)", "signs": "agree"}, "clean": {"rev-vdW-DF2": -1.99, "r²SCAN+rVV10": -2.23, "optB88-vdW": -1.97, "RPBE": -1.28}}, "rise_from_the_clean_face_eV": {"rev-vdW-DF2": 0.22, "r²SCAN+rVV10": 0.22, "optB88-vdW": 0.18, "RPBE": 0.58, "range": "0.40 eV, 133% of their mean size (0.04 eV without RPBE)", "signs": "agree"}, "entrance": "PET-MAD pressed the molecule through the layer onto the slab and lifted it off in several ways, and DFT relaxed only the highest point of the lowest one or two, with the height of its centre held and springs that keep its bonds from stretching far, which can raise it. A point whose layer then moved by over 0.8 Å is passed over, so the easiest way in may be lower. It lay 3.0 Å from the slab, and at -0.61 eV against the free molecule in rev-vdW-DF2. So no clear barrier over the gas was seen, but the potential may hide one further in. The layer moved by up to 0.5 Å in that relaxation, so a point further in may lie higher.", "in_rev-vdW-DF2": {"bonded": "Al to 4 Al and 1 Ru; C to 1 Al; H to 1 Al", "bonded_on_the_clean_face": "Al to 4 Al and 1 Ru; C to 1 Al; H to 1 Al", "bonds_to_the_slab_Å": {"Al1–Al(s)": [2.59, 2.62, 2.87, 2.96], "Al1–Ru(s)": [2.68], "C6–Al(s)": [2.34], "H10–Al(s)": [1.76]}, "own_bonds_Å": {"Al1–C2": 1.99, "Al1–C6": 2.07, "Al1–H10": 1.72}, "bader_charge_e": -0.31, "bader_charges_e": {"Al1": 2.08, "C2": -0.7, "C6": -0.86}, "work_function_eV": {"the_layer_alone": 3.53, "with_it": 3.6}, "wavenumbers_cm-1": "73 111 143 149 178 201 225 242 265 493 545 594 604 630 655 712 1177 1212 1284 1371 1385 1388 1395 1438 2905 2906 2952 2969 2981 2986", "to_the_nearest_spectators_Å": ["H10–H(l) 1.97", "H9–H(l) 2.33", "H9–C(l) 2.80"], "structure_Å": "Al1 0.00 0.00 1.37; C2 -0.72 -1.27 2.72; H3 -0.47 -2.33 2.54; H4 -1.82 -1.21 2.79; H5 -0.31 -1.01 3.71; C6 -0.21 1.89 2.18; H7 -1.17 1.79 2.72; H8 0.62 1.82 2.90; H9 -0.18 2.96 1.88; H10 1.71 -0.15 1.50; Ru(s) -0.21 -0.09 -1.30; Al(s) -0.18 2.13 -0.15; Al(s) 2.04 -0.11 -0.23; Al(s) -2.44 -0.11 -0.31; Al(s) -0.19 -2.32 -0.31; H(l) 3.28 0.83 2.17; H(l) -2.20 3.90 2.57; C(l) 2.02 4.68 1.94"}, "notes": ["Some of the clean face's values are from a cell of another width."], "run_times": ["a search for a fragment's layers with the learned potential PET-MAD (270 atoms): 7,916 s on 16 vCPUs (AMD EPYC).", "anneals by molecular dynamics, and relaxations with a learned potential, and not DFT (174 atoms): 69 s on one shared H100.", "relaxations with a learned potential, and not DFT, 2 runs (174 to 184 atoms): 2 s each on one shared H100.", "rev-vdW-DF2 relaxation of a slab in our DFT code, 9 runs (174 to 184 atoms): 307 to 662 s each on 16 vCPUs (AMD EPYC, Intel Xeon).", "rev-vdW-DF2 single point on a slab in our DFT code, with a search for lower electronic states, 5 runs (174 to 184 atoms): 55 to 397 s each on 16 vCPUs (AMD EPYC, Intel Xeon).", "a search for a fragment's poses with the learned potential PET-MAD (136 atoms): 1,390 s on 16 vCPUs (Intel Xeon).", "a search for a fragment's poses among spectators with the learned potential PET-MAD (184 atoms): 1,439 s on 16 vCPUs (AMD EPYC).", "r²SCAN+rVV10 single point on a slab in our DFT code, with a search for lower electronic states, 4 runs (174 to 184 atoms): 259 to 333 s each on 16 vCPUs (AMD EPYC).", "optB88-vdW single point on a slab in our DFT code, with a search for lower electronic states, 4 runs (174 to 184 atoms): 110 to 265 s each on 16 vCPUs (AMD EPYC, Intel Xeon).", "RPBE single point on a slab in our DFT code, with a search for lower electronic states, 4 runs (174 to 184 atoms): 84 to 150 s each on 16 vCPUs (AMD EPYC, Intel Xeon).", "rev-vdW-DF2 force constants of an adsorbate by finite differences in our DFT code, 2 runs (184 atoms): 1,238 to 3,484 s each on 16 vCPUs (Intel Xeon).", "rev-vdW-DF2 relaxation with a molecule's height held in our DFT code, with the learned potential PET-MAD choosing the steps, 2 runs (184 atoms): 185 to 652 s each on 16 vCPUs (AMD EPYC).", "a run of our DFT code that needed more memory (184 atoms): 540 s on 16 vCPUs (Intel Xeon).", "rev-vdW-DF2 single point on a slab in our DFT code, with a search for lower electronic states (184 atoms): 255 s on 32 vCPUs (AMD EPYC)."]}